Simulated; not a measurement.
{"formula": "SrAg2ZnF6", "space_group": "P2_1/c", "property": "Bader charges", "method": {"name": "r²SCAN, with Bader's analysis of the density", "program": "our DFT code", "known_error": "In our tests on over 100 crystals, our DFT code's and VASP's mean charges of an element differed by 0.01 e in the median, and by about 0.3 e at most, in perchlorates, where our DFT code's match a calculation with all the electrons."}, "notes": ["A Bader charge is not an oxidation state: in a salt it's usually smaller, and in an alloy it also counts how the atoms share the space.", "Our own script averages the atoms' charges, and gives any maximum of the density on a bond between two like atoms of a non-metal or metalloid to those atoms.", "The remaining notes are on the crystal's structure and ground state.", "r²SCAN puts Cu's and Ag's filled d levels too high, so such a compound's gap is typically 1 to 2 eV too narrow, and can close."], "values": {"mean_charges_e": {"Ag": 0.77, "Sr": 1.7, "Zn": 1.52, "F": -0.79}, "mean_basin_volumes_Å3": {"Ag": 19.3, "Sr": 16.4, "Zn": 8.5, "F": 13.7}}, "structure": {"cell": {"a": 5.796, "b": 6.01, "c": 10.056, "beta": 123.74}, "sites": [["Ag", "4e", 0.2734, 0.0598, 0.752], ["Sr", "2a", 0, 0, 0], ["Zn", "2d", 0.5, 0, 0.5], ["F", "4e", 0.1498, 0.0592, 0.2751], ["F", "4e", 0.2831, 0.6784, 0.0631], ["F", "4e", 0.4032, 0.2196, 0.0731]], "relaxed_in": "r²SCAN", "starting_structure": "a calculated one from the Alexandria database"}, "ground_state": {"method": "r²SCAN", "program": "our DFT code", "energy_above_hull_meV_per_atom": 60, "magnetic_order": "none"}, "run_times": {"this_property": ["Our DFT code, r²SCAN single point with Bader charges (20 atoms, 140 k-points): 13 s on 16 vCPUs (AMD EPYC)."]}}